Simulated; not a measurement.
{"formula": "Ni5Pt3", "space_group": "Cmmm", "property": "phonon spectrum", "method": {"name": "harmonic phonons by finite displacements in r²SCAN", "program": "The DFT code for the forces and phonopy 4.13 for the interpolation, with our own scripts for the force constants and sums"}, "notes": ["The force constants are from frozen waves at 8 distinct wavevectors, on a superlattice that is at least 12 Å across.", "The electrons are smeared by 0.15 eV, which weakens any anomaly that comes from the Fermi surface.", "The zone's boundary is listed only where a wave doubles the cell.", "The k-points can move a metal's low modes far: in our tests a denser mesh raised one by half in one metal, and made a large imaginary one real in another.", "The spectrum is that of this magnetic state, and weak moments that the real metal lacks could hide an instability.", "The dispersion's lines are in the reciprocal axes of the conventional cell, and run from Γ up to the wave that doubles the primitive cell. A point with * is interpolated, which is least sure for the lowest branches, and can make a real mode imaginary.", "r²SCAN can invent an imaginary mode in a magnetic metal: in our test it gave a stable ferromagnet (hcp Co) a large one, in two programs.", "A negative frequency is an imaginary one.", "Wavevectors q are in the reciprocal axes of the conventional cell.", "The values leave out spin–orbit coupling.", "The remaining notes are on the crystal's structure and ground state.", "r²SCAN can give a metal moments that are too large, or that the real one lacks, and can choose the wrong order."], "caution": "Some of these results are doubtful; see the notes after them.", "values": {"has_imaginary_modes": null, "most_imaginary_frequency_cm-1": null, "most_imaginary_at": null, "highest_frequency_cm-1": null, "optical_frequencies_at_gamma_cm-1": null, "frequencies_at_zone_boundary_cm-1": null, "dispersion_cm-1": null, "density_of_states": null, "mean_frequency_cm-1": null, "zero_point_energy_meV_per_atom": null, "vibrational_entropy_J_per_K_mol_atoms": null, "isochoric_heat_capacity_J_per_K_mol_atoms": null}, "structure": {"cell": {"a": 7.197, "b": 7.467, "c": 3.736}, "sites": [["Ni", "2a", 0, 0, 0], ["Ni", "4e", 0.25, 0.25, 0], ["Ni", "4h", 0.2504, 0, 0.5], ["Pt", "2b", 0.5, 0, 0], ["Pt", "4j", 0, 0.2387, 0.5]], "relaxed_in": "r²SCAN", "starting_structure": "a calculated one from the Alexandria database"}, "ground_state": {"method": "r²SCAN", "program": "dft", "energy_above_hull_meV_per_atom": 13, "magnetic_order": "ferromagnetic"}, "notes_on_the_results": {"notes": ["Harmonic force constants are symmetric, but those from this crystal's frozen waves depart from that by up to 6.5 eV/Å², where under 0.01 is usual. So the waves' forces are unsound, perhaps because the electrons didn't keep one state as the atoms moved, and they don't show whether the crystal would distort. None of the spectrum's numbers counts as a value.", "The imaginary modes weren't calculated again with more k-points, although too few can make one where the bands are steep.", "There are imaginary modes at 4 of the 8 wavevectors that were calculated. The lowest calculated mode is 327i cm⁻¹ at q = (1, 0, 1/2). It has 100% of its kinetic energy on Pt, and moves the atoms mostly along a. Pt moves furthest.", "The sums over the modes don't count as values, since they need every mode to be real. With every imaginary mode, which is 5.0% of all, taken as a real one of the same size, the sums over the zone give a mean frequency of 164 cm⁻¹, a zero-point energy of 30.4 meV per atom, and at 298 K an entropy of 33.8 and a heat capacity of 23.5 J/(K·mol of atoms).", "The forces are those of its calculated ferromagnetic order at 0 K."], "on_the_method": {"known_error": "This calculation's forces are unsound, so the errors that the method had in our tests don't apply to it."}}, "run_times": {"this_property": ["r²SCAN single point, 54 runs (spin-polarised): from 38 s (8 atoms, 1,024 k-points) to 1.9 h (32 atoms, 256 k-points) on 16 vCPUs, summing to 22 h.", "phonopy, phonon spectrum and thermal properties from given force constants (8 atoms): 2 s on 4 vCPUs (AMD EPYC).", "phonopy, phonon density of states from given force constants (8 atoms): 2 s on 4 vCPUs (AMD EPYC).", "phonopy, phonon dispersion from given force constants (8 atoms): 1 s on 4 vCPUs (AMD EPYC).", "Together these used 345 vCPU-hours."]}}